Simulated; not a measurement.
{"formula": "Li2MnZrS4", "space_group": "P2/m", "property": "relaxed structure and formation energy", "method": {"name": "r²SCAN", "program": "dft", "known_error": "On compounds other than oxides and halides in our tests, it missed measured formation enthalpies by 0.06 eV per atom and volumes by 1.6% on average. Its competing phases and elements may have used any of our builds. Put on one zero, their energies agreed within 0.13 meV per atom in nine of ten, but about one magnetic run in fifty ended in another state."}, "notes": ["A learned potential took the relaxation's first steps, and DFT finished it. No distortion of lower symmetry was looked for, except any that an order of spins or orbitals brings, so the crystal may be unstable against one.", "The hull is built from a list of measured and predicted phases of these elements, in the same method. Most of those were relaxed by a learned potential and then loosely by DFT, which in a few left the potential's cell as it was.", "In our tests the cohesive energies of 22 transition metals missed by 0.4 eV per atom on average, and a compound carries its elements' errors in proportion.", "A label such as Li1 counts that element's sites, in the structure's order.", "The formation energy is relative to bcc Li, antiferromagnetic δ-Mn (lower in r²SCAN than its usual form), ω-Zr (lower in r²SCAN than its usual form) and orthorhombic S₈.", "Our list of phases has no other structure of this formula, so none was compared.", "Its gap is called direct or indirect in the zone of the magnetic cell, which is twice as large as the crystal's primitive cell and folds its bands.", "r²SCAN can choose the wrong magnetic order, or give one to a crystal that really has none."], "caution": "Some of these results are doubtful; see the notes after them.", "structure": {"cell": {"a": 6.373, "b": 3.693, "c": 6.428, "beta": 109.22}, "sites": [["Li", "1a", 0, 0, 0], ["Li", "1e", 0.5, 0.5, 0], ["Mn", "1f", 0, 0.5, 0.5], ["Zr", "1g", 0.5, 0, 0.5], ["S", "2m", 0.2469, 0, 0.7356], ["S", "2n", 0.2586, 0.5, 0.2551]], "relaxed_in": "r²SCAN", "before_relaxation": {"source": "a calculated one from the Alexandria database", "space_group": "P2/m", "cell": {"a": 6.382, "b": 3.667, "c": 6.456, "beta": 109.58}, "sites": [["Li", "1a", 0, 0, 0], ["Li", "1e", 0.5, 0.5, 0], ["Mn", "1f", 0, 0.5, 0.5], ["Zr", "1g", 0.5, 0, 0.5], ["S", "2m", 0.2427, 0, 0.7336], ["S", "2n", 0.2551, 0.5, 0.2518]]}}, "values": {"formation_energy_eV_per_atom": -1.549, "energy_above_hull_meV_per_atom": 30, "cohesive_energy_eV_per_atom": 4.54, "band_gap_eV": 0.27, "gap_is_direct": false, "least_direct_gap_eV": 0.29, "density_g_per_cm3": 3.35, "volume_Å3_per_atom": 17.86, "magnetic_order": "antiferromagnetic", "kind_of_order_is_decided_in_this_method": true, "net_moment_μB_per_formula_unit": 0.0, "dimensions_of_bonding": 3, "is_polar": false, "nearest_neighbours_Å": {"Zr–S": 2.55, "Mn–S": 2.57, "Li–S": 2.59}, "neighbours": {"Li1": "6 S (4 at 2.65 and 2 at 2.67 Å) [LiS₆ octahedron]", "Li2": "6 S (2 at 2.59 and 4 at 2.66 Å) [LiS₆ octahedron]", "Mn": "6 S (4 at 2.57 and 2 at 2.63 Å) [MnS₆ octahedron]", "Zr": "6 S (2 at 2.55 and 4 at 2.58 Å) [ZrS₆ octahedron]", "S1": "1 Zr at 2.55 Å, 2 Mn at 2.57 Å and 3 Li (2 at 2.66 and 1 at 2.67 Å)", "S2": "2 Zr at 2.58 Å, 3 Li (1 at 2.59 and 2 at 2.65 Å) and 1 Mn at 2.63 Å"}, "shortest_distances_of_other_pairs_Å": {"Li–Li": 3.68, "Mn–Zr": 3.68, "Mn–Mn": 3.69, "Zr–Zr": 3.69, "Li–Mn": 3.71, "Li–Zr": 3.71}, "lowest_mixture_of_other_formulas": [{"formula": "Li2ZrS3", "space_group": "C2/m", "share_of_atoms": 0.75, "formation_energy_eV_per_atom": -1.732, "structure_is_by_analogy": true}, {"formula": "MnS", "space_group": "F-43m", "share_of_atoms": 0.25, "formation_energy_eV_per_atom": -1.12, "structure_is_from": "the Materials Project"}], "energy_above_that_mixture_meV_per_atom": 30}, "notes_on_the_results": {"notes": ["Through its 6 S, Li1 shares edges with 6 Li, 4 Mn and 2 Zr, and corners with 6 Zr. Through its 6 S, Li2 shares edges with 6 Li, 2 Mn and 4 Zr, and corners with 6 Mn. Through its 6 S, Mn shares edges with 6 Li, 2 Mn and 4 Zr, and corners with 6 Li. Through its 6 S, Zr shares edges with 6 Li, 4 Mn and 2 Zr, and corners with 6 Li.", "The MnS in the mixture lies 45 meV per atom below its usual form, which is in space group Fm-3m (COD 9008675).", "Calculated moments can open a gap as narrow as this crystal's in one that is really a metal, as r²SCAN's do in TaSe₂, though a real gap may also be wider."]}, "run_times": {"relaxation_and_ground_state": ["The learned potential PET-OMat, first guess at the structure, which DFT may not use (8 atoms): 12 s on 4 vCPUs (Intel Xeon).", "r²SCAN single point, 9 runs (8 atoms, spin-polarised): from 14 s (80 k-points) to 23 s (252 k-points, light settings) on 4 vCPUs (Intel Xeon), summing to 3.2 min.", "r²SCAN single point, 11 runs (spin-polarised): from 9 s (16 atoms, 120 k-points, light settings) to 43 s (32 atoms, 63 k-points, light settings) on 16 vCPUs (Intel Xeon), summing to 3.2 min.", "r²SCAN relaxation (8 atoms, 250 k-points, spin-polarised, 6 steps): 18 s on 16 vCPUs (Intel Xeon).", "r²SCAN single point with band energies, 5 runs (16 atoms, 300 k-points, spin-polarised): from 22 s (bands at 10 k-points) to 52 s (bands at 163 k-points) on 16 vCPUs (Intel Xeon), summing to 3.0 min.", "Together these used 2.0 vCPU-hours."]}}